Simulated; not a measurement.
{"formula": "TbScSb", "space_group": "P4/nmm", "property": "Bader charges", "method": {"name": "r²SCAN+rVV10, with Bader's analysis of the density", "program": "our DFT code", "known_error": "In our tests on ten compounds of lanthanides with 4f in the core, our DFT code's charge on the lanthanide was 0.03 to 0.08 e higher than VASP's, and no other element's differed by more."}, "notes": ["A Bader charge is not an oxidation state: in a salt it's usually smaller, and in an alloy it also counts how the atoms share the space.", "Our own script averages the atoms' charges, and gives any maximum of the density on a bond between two like atoms of a non-metal or metalloid to those atoms.", "Electrons between the atoms, as in an electride, count as an atom's unless the density has a maximum there.", "The values leave out spin–orbit coupling.", "The remaining notes are on the crystal's structure and ground state.", "Tb is calculated as trivalent, with its 4f electrons held in the core, so their moment and levels are left out. Its PAW file is pslibrary's, regenerated with an added f projector that was set by agreement with VASP."], "caution": "The crystal's structure or ground state is in some doubt; see the notes after the results.", "values": {"mean_charges_e": {"Tb": 1.14, "Sc": 0.99, "Sb": -2.13}, "mean_basin_volumes_Å3": {"Tb": 21.9, "Sc": 15.5, "Sb": 38.9}}, "structure": {"origin_choice": 2, "cell": {"a": 4.323, "c": 8.167}, "sites": [["Tb", "2c", 0.25, 0.25, 0.3502], ["Sc", "2a", 0.75, 0.25, 0], ["Sb", "2c", 0.25, 0.25, 0.736]], "relaxed_in": "r²SCAN+rVV10", "starting_structure": "a calculated one from the Materials Project"}, "ground_state": {"method": "r²SCAN+rVV10", "program": "our DFT code", "energy_above_hull_meV_per_atom": 0, "magnetic_order_without_4f_moments": "ferromagnetic", "kind_of_order_is_decided_in_this_method": false}, "notes_on_the_results": {"notes": ["The remaining notes are on the crystal's structure and ground state.", "Learned potentials relaxed some other structures of this formula and put them higher, and DFT didn't calculate them, so one may still be lower.", "The magnetic order is undecided, since the lowest states are too close to rank with confidence. DFT often gives a metal weak moments, outside its 4f shells, that the real one lacks, so this one's may not be real."]}, "run_times": {"this_property": ["Our DFT code, r²SCAN+rVV10 single point with Bader charges (6 atoms, 576 k-points, spin-polarised): 54 s on 4 vCPUs (AMD EPYC)."]}}